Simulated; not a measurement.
{"formula": "Hf5Ge3", "space_group": "P6_3/mcm", "property": "pair of antisites", "of": {"defect": "Ge and Hf on each other's sites", "ends_as": "another defect, in which an exchanged atom lies far from the site that it was given", "charge": 0}, "method": {"name": "r²SCAN supercell, relaxed in a fixed cell", "program": "dft", "known_error": "It wasn't checked against measurement; in seven tests a larger cell changed it by up to 0.34 eV, and may change it by more where the two atoms aren't neighbours or leave their sites."}, "notes": ["Two nearby atoms of unlike elements, from among Ge and Hf, were exchanged in a supercell of 48 atoms that repeats every 9.7 Å, and all atoms were relaxed in the fixed cell.", "An element's sites are numbered in the order in which the structure lists them.", "The values leave out spin–orbit coupling."], "values": {"energy_to_exchange_two_nearby_atoms_eV": 4.73}, "structure": {"cell": {"a": 7.96, "c": 5.53}, "sites": [["Hf", "4d", "1/3", "2/3", 0], ["Hf", "6g", 0.2525, 0, 0.25], ["Ge", "6g", 0.6109, 0, 0.25]], "relaxed_in": "r²SCAN", "starting_structure": "a calculated one from the Materials Project"}, "ground_state": {"method": "r²SCAN", "program": "dft", "energy_above_hull_meV_per_atom": 8, "magnetic_order": "none"}, "notes_on_the_results": {"notes": ["The cheapest pair that stays exchanged is Ge–Hf2 (2.97 Å), whose exchange takes 4.73 eV.", "The exchanged Ge ends 2.2 Å from the site that it was given, so the energy is that of what the swap turns into, and not of a plain pair of antisites. The distances that shorten by 0.4 Å or more, to under 3.6 Å, are 4 Ge–Hf from 3.45 to 2.60 Å, 1 Ge–Hf from 3.28 to 2.69 Å, 1 Ge–Hf from 4.88 to 2.70 Å, 2 Ge–Hf from 4.15 to 3.32 Å and 1 Ge–Ge from 5.11 to 3.60 Å. Besides, 1 Ge and 1 Hf move by 1.1 to 2.2 Å.", "A learned potential (PET-OMat) gave DFT its first guesses, and found no other low minimum by pushing the atoms around this pair, leaving aside any in which it goes back. Also relaxed: Ge–Hf1 (2.82 Å), 0.08 eV higher; Ge–Hf2 (2.72 Å) from a pushed guess, 0.12 eV higher; Ge–Hf2 (2.72 Å) from its first guess, 0.20 eV higher. Part of that comparison is only on the relaxation's coarser k-points. Ge–Hf2 (2.85 Å) doesn't count, since on relaxing one of the two atoms goes back to its own site."]}, "run_times": {"this_property": ["The learned potential PET-OMat, relaxations of a supercell with an antisite pair (48 atoms, 4 defect positions): 40 s on 16 vCPUs (AMD EPYC).", "r²SCAN relaxation in a fixed cell, 6 runs (48 atoms, 3×3×3 k-mesh): from 97 s (4 steps) to 7.0 min (18 steps) on 16 vCPUs (AMD EPYC), summing to 20 min.", "r²SCAN single point, 4 runs: from 23 s (16 atoms, 588 k-points) to 12 min (48 atoms, 196 k-points) on 16 vCPUs (AMD EPYC), summing to 28 min.", "r²SCAN single point (16 atoms, 81 k-points): 22 s on 4 vCPUs (AMD EPYC).", "Together these used 13 vCPU-hours.", "Its runs, timed or not, include those on the perfect crystal."]}}